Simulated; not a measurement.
{"formula": "PbAc2Br8", "space_group": "C2/m", "property": "refractive index and optical absorption", "method": {"name": "r²SCAN+rVV10 by independent particles, moved to HSE06's gap, without excitons, local fields, phonons or spin–orbit coupling", "program": "dft", "known_error": "In our tests on 54 crystals with direct gaps over 1.2 eV, it missed the refractive index measured below the gap by 3% on average, while Abbe numbers were about a quarter too high, and absorption near the edge was often only half the measured."}, "notes": ["Local fields would lower the index and the absorption most for light polarised perpendicular to its layers. In our tests on four layered semiconductors, that index less the one within the layers was 0.2 to 0.6 too high, so a large birefringence may be half the real one, and a small one many times too small or of the wrong sign. If p, d or f levels of Pb form a band edge, spin–orbit coupling mixes them, which can brighten a weak or forbidden transition, though not one that parity forbids, and can shrink the spread between polarisations.", "The onsets share the error of HSE06's gap. In our tests on ten halides of Tl or Pb, HSE06 without spin–orbit coupling missed the measured gap by 0.3 eV on average, either way.", "In our tests on five halides of Tl or Pb, HSE06's gap with the coupling was 0.4 to 1.0 eV narrower than the measured one.", "Coordinates of k are in the reciprocal axes of the conventional cell.", "The remaining notes are on the crystal's structure and ground state.", "Without spin–orbit coupling, the gap in r²SCAN+rVV10 of a halide of Tl or Pb is typically about 10% too narrow.", "With spin–orbit coupling a gap in r²SCAN+rVV10 is usually too narrow, so it needn't be nearer the real one than the gap without."], "caution": "Some of these results are doubtful; see the notes after them.", "values": {"refractive_index_at_long_wavelengths": 2.02, "electronic_permittivity": 4.09, "refractive_index_at_589_nm": 2.09, "refractive_index_at_589_nm_by_polarisation": {"at 40° from c": 2.0, "at 39° from a": 2.12, "along b": 2.13}, "birefringence_at_long_wavelengths": 0.117, "birefringence_at_589_nm": 0.132, "abbe_number": 23, "onset_of_direct_absorption_at_1_per_μm_eV": 4.16, "onset_above_band_gap_eV": 0.2, "onset_of_direct_absorption_at_10_per_μm_eV": 4.69, "direct_absorption_at_589_nm_per_μm": 0, "efficiency_of_an_ideal_solar_cell_0.5_μm_thick_by_direct_absorption_percent": 0.0}, "structure": {"cell": {"a": 21.584, "b": 4.477, "c": 7.769, "beta": 88.88}, "sites": [["Pb", "2a", 0, 0, 0], ["Ac", "4i", 0.3385, 0, 0.6748], ["Br", "4i", 0.1053, 0, 0.5429], ["Br", "4i", 0.1414, 0, 0.0334], ["Br", "4i", 0.2674, 0, 0.3114], ["Br", "4i", 0.4832, 0, 0.7454]], "relaxed_in": "r²SCAN+rVV10", "starting_structure": "a calculated one from the Alexandria database"}, "ground_state": {"method": "r²SCAN+rVV10", "program": "dft", "energy_above_hull_meV_per_atom": 57, "magnetic_order": "none"}, "notes_on_the_results": {"notes": ["Every transition is moved up by 0.56 eV, which makes the least direct gap 4.06 eV, as in HSE06. The band gap in HSE06 is 3.96 eV, and without phonons nothing is absorbed between the two.", "The transition across r²SCAN+rVV10's least direct gap, at the zone-boundary point k = (1, 0, 0), is weak: its Kane energy 2|p|²/m is 0.34 eV, as a mean over polarisations. The first transition at that point whose mean Kane energy is 1 eV or more lies 1.16 eV higher.", "Some polarisation reaches 1 per μm at 4.06 eV, and at 4.47 eV all of them do, a spread of 0.41 eV. The first polarisation lies nearly perpendicular to the ab plane and the last along b, 90° apart.", "Up to 11 eV, the mean ε₂, smoothed by 0.1 eV, has peaks of 5.9 at 5.7 eV and 6.4 at 8.2 eV.", "Spin–orbit coupling, which is left out, narrows the least direct gap by 0.58 eV, and may move the onsets by as much."]}, "run_times": {"this_property": ["HSE06 single point with band energies (11 atoms, 25 k-points, bands at 6 k-points): 20 s on 16 vCPUs (Intel Xeon).", "r²SCAN+rVV10 single point with independent-particle optics, 2 runs (11 atoms, 60 k-points): 35 s (1 k-point for the optics, 55 empty bands) and 6.8 min (89 empty bands, k·p interpolation between the k-points) on 4 vCPUs (AMD EPYC).", "Together these used 35 vCPU-minutes."]}}